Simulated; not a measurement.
{"formula": "In3Sb", "space_group": "P6_3/mmc", "property": "electric field gradients and quadrupole couplings", "method": {"name": "r²SCAN+rVV10", "program": "dft", "known_error": "In our tests on 74 crystals, 83 quadrupole couplings of various elements lay typically 10% from the measured ones, and within 25% four times in five, though small ones can be far off."}, "notes": ["The gradients are for atoms at rest. Vzz is the tensor's principal value of largest size. A coupling is the size of eQVzz/h, for the isotope's tabulated quadrupole moment Q (Stone, IAEA, INDC(NDS)-0833, 2021).", "Spin–orbit coupling is left out, which can move the gradients at and beside In and Sb. In our tests it moved some heavy elements' by next to nothing, and Bi's in Bi₂Se₃ by over half."], "caution": "Some of these results are doubtful; see the notes after them.", "values": {"sites": {"In": {"Vzz_1e21_V_per_m2": -4.42, "asymmetry": 0.53, "isotope": "115In", "quadrupole_coupling_size_MHz": 82.4, "highest_NQR_line_MHz": 13.4}, "Sb": {"Vzz_1e21_V_per_m2": 6.63, "asymmetry": 0.0, "Vzz_axis": "along c", "isotope": "121Sb", "quadrupole_coupling_size_MHz": 87.0, "highest_NQR_line_MHz": 26.1}}}, "structure": {"cell": {"a": 6.954, "c": 5.137}, "sites": [["In", "6h", 0.8343, 0.6686, 0.25], ["Sb", "2c", "1/3", "2/3", 0.25]], "relaxed_in": "r²SCAN+rVV10", "starting_structure": "a calculated one from the Alexandria database"}, "ground_state": {"method": "r²SCAN+rVV10", "program": "dft", "energy_above_hull_meV_per_atom": 137, "magnetic_order": "none"}, "notes_on_the_results": {"notes": ["By Löwdin's projections, Sb's p orbital along the axis of Vzz holds 1.02 electrons, and the two across it 1.09 each on average. These counts move charge from anions to cations, so they compare only between sites with like neighbours, and to about 0.03 electron. In our tests an imbalance of under 0.2 electron followed the gradient poorly.", "At In, a coarser mesh of k-points may change the gradient by up to a quarter, or by 0.04 × 10²¹ V/m² where it is small."]}, "run_times": {"this_property": ["r²SCAN+rVV10 single point with electric field gradients, 2 runs (8 atoms): 11 s (1,053 k-points) and 12 s (2,304 k-points) on 16 vCPUs (Intel Xeon).", "r²SCAN+rVV10 single point (8 atoms, 490 k-points): 47 s on 4 vCPUs (Intel Xeon).", "Together these used 9.3 vCPU-minutes."]}}